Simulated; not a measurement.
{"material": "Mg₂Y on β-Ga₂O₃(001)", "family": "contacts to zinc oxide and gallium oxide", "design": {"semiconductor": "beta-Ga2O3", "face": "(001)", "contact": "Mg2Y"}, "name": "Mg₂Y on β-Ga₂O₃(001)", "semiconductor": "beta-Ga2O3", "semiconductor_face": "(001)", "contact": "Mg2Y", "contact_structure": "relaxed from COD 1538856", "contact_space_group": "P6_3/mmc", "spin": "none, so any magnetic order is left out", "terminating_element": null, "segregated_element": null, "method": "Periodic cells of alternating semiconductor and contact, each with two interfaces and its own orientation of the contact, which takes the strain. The learned potential PET-MAD chose each cell's endings and arrangement. The DFT code then relaxed all but the semiconductor's middle in r²SCAN (PAW, 480 eV). A barrier joins r²SCAN's Fermi level to the bulk's HSE06 band edges through the electrostatic potential in that middle. It and the interface energy are means of the cell's two interfaces. The interface energy is against the bulk semiconductor and the strained contact, whose strain energy is the learned potential's, at the chemical potentials given, which are in the middle of any range that is left free, and against the pure element for any added atoms. That with no reservoir has each cell at the potentials that favour it least, of those that the two crystals allow. A relaxation has settled once its forces are under 0.12 eV/Å and the next step promises under 0.03 eV, or once they are under 0.35 eV/Å and two steps have gained under 0.03 eV.", "check_against_measurements": {"summary": "This method failed its comparison with measurements on such contacts. Against published electron barriers of 28 contacts on ZnO and β-Ga₂O₃, it was 0.57 eV off (root mean square), and 0.28 eV too low on average. The difference between two contacts was 0.75 eV off, which is worse than the 0.25 eV of predicting none, as it makes barriers vary with the metal far more than measured ones do. Compounds and interface energies are unchecked. That comparison came before the search was made to favour stoichiometric faces, and a rerun of most of its cases was still worse than predicting none. The calculated gaps of ZnO and β-Ga₂O₃ are only 2.50 and 4.19 eV, against a measured 3.35 (as quoted in Allen's thesis, University of Canterbury, 2008) and 4.88 (as quoted by Mock et al., Physical Review B 96, 245205, 2017), so hole barriers are probably too low. So these values are this method's, and aren't known to be a real contact's.", "properties": {}}, "notes": ["every interface is clean and at 0 K; the search lets the outer 3 to 4 Å of each crystal mix, which for a reactive metal can take up most or all of the contact, as that may be only 11 Å thick", "the search is short and can miss the lowest arrangement, and the barriers have no image lowering or band bending", "the k-mesh is shifted to leave out the zone's centre, so states at a band's very edge aren't sampled; a negative barrier means that the Fermi level lies in the band, and its size is rough", "in choosing the cells, any more or less O than a stoichiometric face has was priced at whichever end of the semiconductor's range of chemical potentials favours it least"], "caution": "Some of these results are doubtful; see the notes after them.", "electron_barrier_eV": -0.15, "hole_barrier_eV": 4.34, "hse06_band_gap_eV": 4.19, "interface_energy_J_per_m2": -4.89, "interface_energy_with_no_reservoir_J_per_m2": -2.93, "values_are": "means over the cells", "cells_without_a_result": 0, "barrier_standard_error_eV": 0.27, "barrier_standard_error_is": "from the 0.27 eV by which such a contact's cells usually scatter", "chemical_potentials_against_the_elements_eV": {"Ga": -2.61, "O": -1.74, "Mg": -0.09, "Y": -0.18}, "cells": [{"contact_face": "(10-11)", "contact_strains_percent": [6.2, 3.7], "area_angstrom2": 74.5, "formula": "Ga64Mg19O106Y14", "electron_barrier_eV": -0.15, "hole_barrier_eV": 4.34, "interface_energy_J_per_m2": -4.89, "rough_electron_barriers_at_the_semiconductors_upper_and_lower_faces_from_the_field_in_its_middle_eV": [-0.41, 0.12], "k_mesh": [4, 2, 1], "largest_force_eV_per_angstrom": 0.074, "relaxation_settled": true, "thickest_mixed_layer_angstrom": 3.6, "contact_atoms": 33, "contact_atoms_over_3.6_angstrom_from_the_semiconductors": 9, "structure_from_the_learned_potential": {"lattice_angstrom": [[-1.519, 6.128, 0.0], [-12.153, 0.0, 0.0], [-1.469, 1.124, 35.847]], "species": ["Mg", "Mg", "O", "Y", "Y", "Mg", "O", "O", "O", "O", "Mg", "O", "O", "Mg", "O", "Y", "Y", "O", "Y", "Y", "O", "O", "O", "Ga", "Ga", "Ga", "Ga", "Ga", "Ga", "Ga", "Ga", "O", "O", "O", "O", "O", "O", "O", "O", "Ga", "Ga", "Ga", "Ga", "O", "O", "O", "O", "Ga", "Ga", "Ga", "Ga", "O", "O", "O", "O", "O", "O", "O", "O", "Ga", "Ga", "Ga", "Ga", "O", "O", "O", "O", "Ga", "Ga", "Ga", "Ga", "O", "O", "O", "O", "O", "O", "O", "O", "Ga", "Ga", "Ga", "Ga", "O", "O", "O", "O", "Ga", "Ga", "Ga", "Ga", "O", "O", "O", "O", "O", "O", "O", "O", "Ga", "Ga", "Ga", "Ga", "O", "O", "O", "O", "Ga", "Ga", "Ga", "Ga", "O", "O", "O", "O", "O", "O", "O", "O", "Ga", "Ga", "Ga", "Ga", "O", "O", "O", "O", "Ga", "Ga", "Ga", "Ga", "O", "O", "O", "O", "O", "O", "O", "O", "Ga", "Ga", "Ga", "Ga", "O", "O", "O", "O", "Ga", "Ga", "Ga", "Ga", "O", "O", "O", "O", "O", "O", "O", "O", "Ga", "Ga", "Ga", "O", "O", "O", "Ga", "Ga", "O", "Ga", "Ga", "Ga", "O", "O", "O", "O", "O", "O", "O", "Y", "O", "Mg", "Y", "Mg", "Mg", "Y", "O", "Y", "O", "Mg", "Mg", "Mg", "Mg", "Mg", "Y", "Y", "Mg", "Mg", "Mg", "Y", "Y", "Mg", "Mg", "Mg"], "cartesian_positions_angstrom": [[-3.435, 3.216, -15.963], [-4.7, 6.0, -15.719], [-6.686, 5.404, -15.522], [-6.426, 1.005, -15.08], [-12.666, 2.566, -14.625], [-9.003, 2.372, -14.379], [-2.576, 3.172, -14.154], [-4.488, 5.597, -13.714], [-8.166, 0.501, -13.738], [-7.172, 2.99, -13.864], [-6.343, 4.837, -13.544], [-10.708, 2.853, -13.527], [-5.279, 0.903, -13.185], [-2.72, 4.946, -13.085], [-0.957, 1.202, -13.012], [-3.149, 1.542, -12.658], [-10.655, 4.928, -12.542], [-12.918, 5.215, -12.336], [-7.026, 1.607, -12.007], [-11.267, 1.344, -11.864], [-2.849, 3.624, -11.402], [-9.112, 0.616, -11.193], [-11.608, 3.39, -10.956], [-7.739, 4.576, -10.899], [-1.169, 4.113, -10.73], [-4.736, 3.401, -10.386], [-9.89, 3.501, -9.933], [-3.04, 0.43, -9.58], [-6.078, 0.557, -9.354], [-9.21, 1.203, -9.329], [-12.194, 0.553, -9.291], [-1.417, 4.701, -8.972], [-4.528, 4.662, -8.92], [-10.546, 4.709, -8.722], [-7.602, 4.733, -8.812], [-7.66, 0.762, -8.168], [-4.537, 0.608, -8.134], [-1.538, 0.561, -8.065], [-10.609, 0.601, -8.029], [-6.094, 4.811, -7.491], [-12.085, 4.801, -7.486], [-3.056, 4.783, -7.455], [-9.132, 4.895, -7.406], [-12.146, 2.862, -7.289], [-3.032, 2.87, -7.339], [-6.052, 2.896, -7.27], [-9.124, 2.947, -7.088], [-4.54, 1.953, -6.816], [-1.524, 1.972, -6.806], [-7.582, 2.027, -6.764], [-10.639, 1.969, -6.738], [-1.511, 5.064, -6.332], [-10.64, 5.224, -6.243], [-7.59, 5.206, -6.284], [-4.571, 5.11, -6.307], [-10.647, 1.465, -5.013], [-7.584, 1.485, -5.04], [-4.548, 1.503, -5.062], [-1.522, 1.493, -5.06], [-1.519, 4.751, -4.484], [-10.634, 4.751, -4.484], [-7.596, 4.751, -4.484], [-4.557, 4.751, -4.484], [-12.153, 3.757, -4.196], [-9.115, 3.757, -4.196], [-6.076, 3.757, -4.196], [-3.038, 3.757, -4.196], [-12.153, 1.848, -3.866], [-9.115, 1.848, -3.866], [-6.076, 1.848, -3.866], [-3.038, 1.848, -3.866], [-1.519, 6.085, -3.178], [-10.634, 6.085, -3.178], [-7.596, 6.085, -3.178], [-4.557, 6.085, -3.178], [-10.634, 2.013, -2.462], [-7.596, 2.013, -2.462], [-4.557, 2.013, -2.462], [-1.519, 2.013, -2.462], [-10.634, 0.123, -1.775], [-7.596, 0.123, -1.775], [-4.557, 0.123, -1.775], [-1.519, 0.123, -1.775], [-12.153, 4.341, -1.445], [-9.115, 4.341, -1.445], [-6.076, 4.341, -1.445], [-3.038, 4.341, -1.445], [-10.634, 3.348, -1.156], [-7.596, 3.348, -1.156], [-4.557, 3.348, -1.156], [-1.519, 3.348, -1.156], [-12.153, 0.476, -0.616], [-9.115, 0.476, -0.616], [-6.076, 0.476, -0.616], [-3.038, 0.476, -0.616], [-10.634, 2.88, 0.616], [-7.596, 2.88, 0.616], [-4.557, 2.88, 0.616], [-1.519, 2.88, 0.616], [-12.153, 0.008, 1.156], [-9.115, 0.008, 1.156], [-6.076, 0.008, 1.156], [-3.038, 0.008, 1.156], [-12.153, 5.143, 1.445], [-9.115, 5.143, 1.445], [-6.076, 5.143, 1.445], [-3.038, 5.143, 1.445], [-12.153, 3.233, 1.775], [-9.115, 3.233, 1.775], [-6.076, 3.233, 1.775], [-3.038, 3.233, 1.775], [-12.153, 1.343, 2.462], [-9.115, 1.343, 2.462], [-6.076, 1.343, 2.462], [-3.038, 1.343, 2.462], [-10.634, 3.399, 3.178], [-7.596, 3.399, 3.178], [-4.557, 3.399, 3.178], [-1.519, 3.399, 3.178], [-10.634, 1.509, 3.866], [-7.596, 1.509, 3.866], [-4.557, 1.509, 3.866], [-1.519, 1.509, 3.866], [-12.153, 5.727, 4.196], [-9.115, 5.727, 4.196], [-6.076, 5.727, 4.196], [-3.038, 5.727, 4.196], [-10.634, 4.734, 4.484], [-7.596, 4.734, 4.484], [-4.557, 4.734, 4.484], [-1.519, 4.734, 4.484], [-12.146, 1.873, 5.073], [-9.112, 1.86, 5.097], [-6.082, 1.856, 5.062], [-3.04, 1.881, 5.049], [-10.623, 4.315, 6.333], [-7.619, 4.316, 6.298], [-4.544, 4.248, 6.255], [-1.53, 4.27, 6.271], [-6.071, 1.326, 6.783], [-3.028, 1.417, 6.788], [-12.146, 1.423, 6.831], [-9.129, 1.414, 6.86], [-4.527, 0.393, 7.176], [-1.521, 0.419, 7.19], [-10.637, 0.405, 7.228], [-7.609, 0.429, 7.303], [-6.052, 4.609, 7.333], [-3.047, 4.624, 7.371], [-12.175, 4.602, 7.391], [-9.129, 4.624, 7.476], [-6.041, 2.729, 8.059], [-3.052, 2.742, 8.13], [-12.19, 2.781, 8.145], [-9.082, 2.762, 8.23], [-4.562, 4.746, 8.823], [-1.525, 4.822, 8.832], [-7.631, 4.792, 8.883], [-10.579, 4.757, 9.168], [-7.487, 2.899, 9.303], [-1.516, 2.967, 9.416], [-4.558, 2.911, 9.588], [-1.555, 1.041, 9.865], [-4.66, 1.008, 9.872], [-10.642, 1.12, 9.886], [-3.133, 0.035, 9.944], [-12.126, 0.062, 10.036], [-7.638, 1.102, 10.071], [-10.6, 3.016, 10.009], [-7.655, 6.084, 10.16], [-9.186, 0.093, 10.295], [-6.158, 3.232, 10.693], [-3.009, 3.097, 10.76], [-12.309, 3.138, 10.942], [-9.223, 3.079, 11.431], [-4.485, 5.854, 11.775], [-1.651, 5.855, 11.854], [-7.834, 5.983, 12.008], [-1.638, 1.628, 12.119], [-10.839, 5.989, 12.141], [-3.152, 4.412, 12.21], [-7.193, 2.081, 12.211], [-12.351, 4.489, 12.505], [-9.342, 4.7, 12.815], [-6.05, 5.724, 13.294], [-1.776, 3.504, 13.378], [-10.314, 1.61, 13.521], [-10.932, 3.67, 13.728], [-2.431, 5.102, 14.844], [-1.779, 2.198, 15.032], [-4.76, 2.812, 14.865], [-6.956, 0.561, 15.542], [-7.691, 3.704, 15.367], [-11.172, 4.408, 15.778], [-5.24, 6.012, 16.827], [-11.911, 0.876, 16.565], [-9.056, 1.742, 17.281], [-6.001, 2.623, 17.719], [-2.453, 3.538, 17.761], [-8.536, 5.175, 18.715], [-12.086, 5.744, 19.005], [-11.412, 2.836, 18.756], [-1.394, 0.599, 19.14]]}, "structure_relaxed_in_r2scan": {"lattice_angstrom": [[-1.519, 6.128, 0.0], [-12.153, 0.0, 0.0], [-1.408, 1.106, 35.877]], "species": ["Mg", "Mg", "O", "Y", "Y", "Mg", "O", "O", "O", "O", "Mg", "O", "O", "Mg", "O", "Y", "Y", "O", "Y", "Y", "O", "O", "O", "Ga", "Ga", "Ga", "Ga", "Ga", "Ga", "Ga", "Ga", "O", "O", "O", "O", "O", "O", "O", "O", "Ga", "Ga", "Ga", "Ga", "O", "O", "O", "O", "Ga", "Ga", "Ga", "Ga", "O", "O", "O", "O", "O", "O", "O", "O", "Ga", "Ga", "Ga", "Ga", "O", "O", "O", "O", "Ga", "Ga", "Ga", "Ga", "O", "O", "O", "O", "O", "O", "O", "O", "Ga", "Ga", "Ga", "Ga", "O", "O", "O", "O", "Ga", "Ga", "Ga", "Ga", "O", "O", "O", "O", "O", "O", "O", "O", "Ga", "Ga", "Ga", "Ga", "O", "O", "O", "O", "Ga", "Ga", "Ga", "Ga", "O", "O", "O", "O", "O", "O", "O", "O", "Ga", "Ga", "Ga", "Ga", "O", "O", "O", "O", "Ga", "Ga", "Ga", "Ga", "O", "O", "O", "O", "O", "O", "O", "O", "Ga", "Ga", "Ga", "Ga", "O", "O", "O", "O", "Ga", "Ga", "Ga", "Ga", "O", "O", "O", "O", "O", "O", "O", "O", "Ga", "Ga", "Ga", "O", "O", "O", "Ga", "Ga", "O", "Ga", "Ga", "Ga", "O", "O", "O", "O", "O", "O", "O", "Y", "O", "Mg", "Y", "Mg", "Mg", "Y", "O", "Y", "O", "Mg", "Mg", "Mg", "Mg", "Mg", "Y", "Y", "Mg", "Mg", "Mg", "Y", "Y", "Mg", "Mg", "Mg"], "cartesian_positions_angstrom": [[-3.403, 3.225, -15.958], [-4.688, 6.0, -15.71], [-6.667, 5.402, -15.534], [-6.464, 0.961, -15.074], [-12.664, 2.592, -14.604], [-8.968, 2.433, -14.386], [-2.591, 3.17, -14.135], [-4.469, 5.609, -13.725], [-8.182, 0.53, -13.706], [-7.145, 3.012, -13.822], [-6.321, 4.851, -13.567], [-10.68, 2.862, -13.51], [-5.269, 0.857, -13.204], [-2.703, 4.966, -13.082], [-0.938, 1.202, -13.0], [-3.158, 1.54, -12.661], [-10.644, 4.942, -12.534], [-12.886, 5.236, -12.33], [-6.985, 1.618, -12.023], [-11.228, 1.358, -11.889], [-2.835, 3.679, -11.384], [-9.091, 0.569, -11.142], [-11.66, 3.362, -10.931], [-7.691, 4.464, -10.833], [-1.172, 4.163, -10.728], [-4.716, 3.364, -10.449], [-9.926, 3.473, -9.949], [-3.037, 0.396, -9.596], [-6.098, 0.613, -9.382], [-9.198, 1.178, -9.336], [-12.168, 0.542, -9.282], [-1.423, 4.69, -8.925], [-4.547, 4.627, -8.912], [-10.564, 4.684, -8.698], [-7.626, 4.779, -8.771], [-7.685, 0.752, -8.105], [-4.522, 0.619, -8.13], [-1.535, 0.565, -8.067], [-10.631, 0.606, -7.994], [-6.096, 4.83, -7.498], [-12.093, 4.806, -7.478], [-3.057, 4.784, -7.468], [-9.132, 4.927, -7.417], [-12.154, 2.878, -7.207], [-3.03, 2.882, -7.254], [-6.058, 2.918, -7.197], [-9.123, 2.986, -7.024], [-4.548, 1.946, -6.82], [-1.524, 1.948, -6.804], [-7.595, 2.037, -6.757], [-10.626, 1.984, -6.742], [-1.522, 5.091, -6.304], [-10.646, 5.238, -6.221], [-7.586, 5.235, -6.252], [-4.566, 5.133, -6.29], [-10.645, 1.487, -4.996], [-7.587, 1.504, -5.013], [-4.548, 1.516, -5.039], [-1.522, 1.497, -5.032], [-1.519, 4.751, -4.484], [-10.634, 4.751, -4.484], [-7.596, 4.751, -4.484], [-4.557, 4.751, -4.484], [-12.153, 3.757, -4.196], [-9.115, 3.757, -4.196], [-6.076, 3.757, -4.196], [-3.038, 3.757, -4.196], [-12.153, 1.848, -3.866], [-9.115, 1.848, -3.866], [-6.076, 1.848, -3.866], [-3.038, 1.848, -3.866], [-1.519, 6.085, -3.178], [-10.634, 6.085, -3.178], [-7.596, 6.085, -3.178], [-4.557, 6.085, -3.178], [-10.634, 2.013, -2.462], [-7.596, 2.013, -2.462], [-4.557, 2.013, -2.462], [-1.519, 2.013, -2.462], [-10.634, 0.123, -1.775], [-7.596, 0.123, -1.775], [-4.557, 0.123, -1.775], [-1.519, 0.123, -1.775], [-12.153, 4.341, -1.445], [-9.115, 4.341, -1.445], [-6.076, 4.341, -1.445], [-3.038, 4.341, -1.445], [-10.634, 3.348, -1.156], [-7.596, 3.348, -1.156], [-4.557, 3.348, -1.156], [-1.519, 3.348, -1.156], [-12.153, 0.476, -0.616], [-9.115, 0.476, -0.616], [-6.076, 0.476, -0.616], [-3.038, 0.476, -0.616], [-10.634, 2.88, 0.616], [-7.596, 2.88, 0.616], [-4.557, 2.88, 0.616], [-1.519, 2.88, 0.616], [-12.153, 0.008, 1.156], [-9.115, 0.008, 1.156], [-6.076, 0.008, 1.156], [-3.038, 0.008, 1.156], [-12.153, 5.143, 1.445], [-9.115, 5.143, 1.445], [-6.076, 5.143, 1.445], [-3.038, 5.143, 1.445], [-12.153, 3.233, 1.775], [-9.115, 3.233, 1.775], [-6.076, 3.233, 1.775], [-3.038, 3.233, 1.775], [-12.153, 1.343, 2.462], [-9.115, 1.343, 2.462], [-6.076, 1.343, 2.462], [-3.038, 1.343, 2.462], [-10.634, 3.399, 3.178], [-7.596, 3.399, 3.178], [-4.557, 3.399, 3.178], [-1.519, 3.399, 3.178], [-10.634, 1.509, 3.866], [-7.596, 1.509, 3.866], [-4.557, 1.509, 3.866], [-1.519, 1.509, 3.866], [-12.153, 5.727, 4.196], [-9.115, 5.727, 4.196], [-6.076, 5.727, 4.196], [-3.038, 5.727, 4.196], [-10.634, 4.734, 4.484], [-7.596, 4.734, 4.484], [-4.557, 4.734, 4.484], [-1.519, 4.734, 4.484], [-12.149, 1.854, 5.046], [-9.112, 1.845, 5.063], [-6.081, 1.844, 5.035], [-3.039, 1.865, 5.025], [-10.632, 4.3, 6.312], [-7.618, 4.309, 6.277], [-4.55, 4.25, 6.241], [-1.533, 4.273, 6.252], [-6.08, 1.34, 6.788], [-3.033, 1.423, 6.794], [-12.152, 1.424, 6.834], [-9.13, 1.416, 6.858], [-4.536, 0.393, 7.115], [-1.528, 0.412, 7.136], [-10.64, 0.401, 7.174], [-7.613, 0.411, 7.239], [-6.06, 4.611, 7.346], [-3.048, 4.619, 7.377], [-12.176, 4.596, 7.407], [-9.136, 4.608, 7.476], [-6.057, 2.733, 8.048], [-3.061, 2.75, 8.112], [-12.232, 2.779, 8.12], [-9.06, 2.76, 8.193], [-4.574, 4.758, 8.803], [-1.537, 4.829, 8.81], [-7.629, 4.8, 8.864], [-10.607, 4.751, 9.145], [-7.495, 2.902, 9.322], [-1.524, 2.973, 9.44], [-4.564, 2.918, 9.598], [-1.577, 1.046, 9.866], [-4.662, 1.012, 9.83], [-10.664, 1.134, 9.87], [-3.143, 0.025, 9.969], [-12.148, 0.069, 10.033], [-7.647, 1.107, 10.06], [-10.613, 3.03, 10.07], [-7.663, 6.098, 10.153], [-9.2, 0.107, 10.288], [-6.155, 3.234, 10.679], [-3.022, 3.118, 10.74], [-12.329, 3.15, 10.943], [-9.251, 3.07, 11.441], [-4.53, 5.836, 11.784], [-1.695, 5.824, 11.822], [-7.828, 5.978, 11.988], [-1.661, 1.595, 12.16], [-10.856, 5.98, 12.12], [-3.182, 4.398, 12.222], [-7.123, 2.079, 12.269], [-12.383, 4.504, 12.521], [-9.356, 4.708, 12.806], [-6.09, 5.689, 13.362], [-1.798, 3.478, 13.365], [-10.234, 1.657, 13.546], [-10.957, 3.696, 13.734], [-2.428, 5.082, 14.878], [-1.751, 2.232, 15.045], [-4.764, 2.801, 14.928], [-6.92, 0.518, 15.578], [-7.713, 3.682, 15.374], [-11.148, 4.392, 15.78], [-5.156, 6.017, 16.838], [-11.859, 0.893, 16.582], [-9.027, 1.702, 17.275], [-5.965, 2.602, 17.737], [-2.365, 3.497, 17.796], [-8.494, 5.194, 18.723], [-12.01, 5.714, 19.049], [-11.338, 2.825, 18.808], [-1.307, 0.542, 19.156]]}}], "notes_on_the_results": {"notes": ["in cell 1 one or more of the contact's atoms have at least four O neighbours, as in their oxide, which the mixed layer's thickness can miss; the barrier is that of this reacted interface", "in cell 1 the two interfaces together hold much more O than the semiconductor's formula gives, as the search could add and remove atoms; a real contact with less O to draw on could have another barrier", "at electron barriers under 0.31 eV the Fermi level is inside r²SCAN's own conduction band, whose electrons may hold the barrier up", "in its cell the two crystals have mixed, so the interface isn't abrupt: the barrier there is that of the mixed layer found, and not of the contact's own crystal and face, and the interface energy includes the heat of that reaction, as far as this thin cell and short search let it go", "the search could add or remove atoms at the chemical potentials given, as if from a reservoir, and the interface energy includes what that gained; had the two crystals been their only source, with pure elements left over, the same cells would give −2.93 J/m², or less if those elements reacted in turn", "the valence edge is the highest level on the k-mesh, without spin–orbit coupling, so the gap and the hole barrier may be a little over this method's converged values"]}, "run_times": ["structure search with the learned potential PET-MAD, 2 runs (203 to 214 atoms): 808 to 1,015 s each on 16 vCPUs (AMD EPYC).", "r²SCAN relaxation (203 atoms): 307 s on 16 vCPUs (AMD EPYC).", "r²SCAN single point (203 atoms): 621 s on 16 vCPUs (AMD EPYC)."]}